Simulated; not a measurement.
{"formula": "Sr3Cu2FeO9", "space_group": "P-3m1", "property": "magnetic moments under pressure", "method": {"name": "r²SCAN, from cells of slightly less and more volume with the shape and atoms relaxed, at 0 K", "program": "dft", "known_error": "In our tests of r²SCAN on three strongly magnetic metals, the net moment's fall with pressure was within 12% of the measured one in two of them, but three times too small in YFe₂, and in 29 crystals whose d ln m/d ln V was 1 or more, another meta-GGA found no magnetic order in half, and typically differed by a factor of two in the rest."}, "notes": ["The remaining notes are on the crystal's structure and ground state.", "r²SCAN binds monovalent Cu in oxides too weakly against divalent Cu and the metal, by about 0.1 eV for each Cu atom in our test against measurement. So it makes Cu₂O unstable against CuO and Cu, though the real one is stable.", "Without a U, r²SCAN can turn an insulating oxide or halide with moments into a metal.", "r²SCAN can give a metal moments that are too large, or that the real one lacks, and can choose the wrong order."], "caution": "Some of these results are doubtful; see the notes after them.", "values": {"log_moment_slope_with_log_volume": null, "hydrostatic_bulk_modulus_GPa": 149}, "structure": {"cell": {"a": 5.409, "c": 6.664}, "sites": [["Sr", "1a", 0, 0, 0], ["Sr", "2d", "1/3", "2/3", 0.3285], ["Cu", "2d", "1/3", "2/3", 0.8369], ["Fe", "1b", 0, 0, 0.5], ["O", "3e", 0.5, 0, 0], ["O", "6i", 0.1617, 0.8383, 0.6592]], "relaxed_in": "r²SCAN", "starting_structure": "a calculated one from the Alexandria database"}, "ground_state": {"method": "r²SCAN", "program": "dft", "energy_above_hull_meV_per_atom": 73, "magnetic_order": "antiferromagnetic"}, "notes_on_the_results": {"notes": ["With 2% less and more volume (steps of 0.02 in ln V), and the shape and atoms relaxed, in the same magnetic order, the pressure changes by +3.05 and −2.90 GPa, which is a bulk modulus of 149 GPa. Each 1% of volume changes a by 0.32% and c by 0.35%.", "The integral of the spin density's size, which is 0.39 μB per atom, changes by −3.50% when squeezed and by +1.35% when stretched. Those make no single slope, as where the spin state changes. The squeezed side alone gives a d ln m/d ln V of 1.75 and the stretched side 0.68, and neither counts as a result."]}, "run_times": {"this_property": ["r²SCAN relaxation in a fixed cell, 5 runs (30 atoms, 243 k-points, spin-polarised): from 48 s (2 steps) to 83 s (4 steps) on 16 vCPUs (Intel Xeon), summing to 5.5 min."]}}